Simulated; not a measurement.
{"formula": "C9H5NO3", "space_group": "Pbcn", "property": "refractive index and optical absorption", "method": {"name": "r²SCAN+rVV10 by independent particles, moved to HSE06's gap, without excitons, local fields, phonons or spin–orbit coupling", "program": "dft", "known_error": "In our tests on three crystals of molecules or rare-gas atoms the refractive index was 6 to 9% too high, partly because their relaxed cells are denser than the measured ones."}, "notes": ["Local fields, which are strong in a molecule or a molecular ion, would lower the index most along its bonds, and can halve the birefringence, though they hardly changed a carbonate's.", "The onsets rest on HSE06's gap, which is too narrow in such crystals, and leave out excitons, which lower a real edge and so take back much of that error, or reverse it. In our two tests, that gap lay 0.3 and 0.4 eV above the measured edge of absorption."], "caution": "Some of these results are doubtful; see the notes after them.", "structure": {"cell": {"a": 5.107, "b": 18.603, "c": 7.81}, "sites": [["C", "4c", 0, 0.0323, 0.25], ["C", "4c", 0, 0.1432, 0.25], ["C", "4c", 0, 0.8103, 0.25], ["C", "8d", 0.1649, 0.0839, 0.1656], ["C", "8d", 0.192, 0.0781, 0.6644], ["C", "8d", 0.194, 0.1519, 0.6631], ["H", "4c", 0, 0.7521, 0.25], ["H", "8d", 0.1508, 0.3208, 0.0951], ["H", "8d", 0.1643, 0.4548, 0.0995], ["O", "4c", 0, 0.208, 0.25], ["O", "8d", 0.1482, 0.4173, 0.5677], ["N", "4c", 0, 0.9576, 0.25]], "relaxed_in": "r²SCAN+rVV10", "starting_structure": "a measured one from the Crystallography Open Database"}, "values": {"refractive_index_at_long_wavelengths": 1.86, "electronic_permittivity": 3.46, "refractive_index_at_589_nm": 1.96, "refractive_index_at_589_nm_by_polarisation": {"along a": 1.83, "along b": 2.28, "along c": 1.71}, "birefringence_at_long_wavelengths": 0.45, "birefringence_at_589_nm": 0.577, "abbe_number": null, "onset_of_direct_absorption_at_1_per_μm_eV": 2.7, "onset_above_band_gap_eV": 0.12, "onset_of_direct_absorption_at_10_per_μm_eV": 3.6, "direct_absorption_at_589_nm_per_μm": 0, "efficiency_of_an_ideal_solar_cell_0.5_μm_thick_by_direct_absorption_percent": 4.6}, "ground_state": {"method": "r²SCAN+rVV10", "program": "dft", "energy_above_hull_meV_per_atom": 370, "magnetic_order": "none"}, "notes_on_the_results": {"notes": ["Every transition is moved up by 1.13 eV, which makes the least direct gap 2.61 eV, as in HSE06. The band gap in HSE06 is 2.58 eV, and without phonons nothing is absorbed between the two.", "The transition across r²SCAN+rVV10's least direct gap, at Γ, is forbidden or nearly so: its Kane energy 2|p|²/m is under 0.01 eV. The first transition at that point whose mean Kane energy is 1 eV or more lies 1.19 eV higher.", "Some polarisation reaches 1 per μm at 2.67 eV, but from 2.92 to 3.53 eV none does, and only at 3.56 eV do they all. By axis, it is first reached at 3.54 eV along a, 2.67 eV along b and 2.76 eV along c. In between, the strongest absorption falls back to 0.05 per μm, at 3.50 eV.", "Up to 10 eV, the mean ε₂, smoothed by 0.1 eV, has peaks of 5.9 at 3.8 eV, 3.8 at 6.7 eV and 1.3 at 8.7 eV.", "The mean index rises by 0.1003 from 656 to 486 nm, for an Abbe number of 9.5, which doesn't count, since the crystal absorbs at or near those wavelengths.", "Sunlight (AM1.5G) offers 5.3 mA/cm² above the band gap of 2.58 eV, of which a film 500 nm thick on a mirror, with no reflection at its front, absorbs 2.2. With only the radiative loss of a perfect absorber with that gap, a film's efficiency would be 4.6%.", "A weaker band lies below the main absorption, and the onset at 1 per μm may be either's.", "The remaining notes are on the crystal's structure and ground state.", "In our tests on crystals of molecules, so narrow a gap in r²SCAN+rVV10 was typically 25 to 40% narrower than HSE06's, which may itself be too narrow."]}, "run_times": {"this_property": ["HSE06 single point with band energies (72 atoms, 18 k-points, bands at 8 k-points): 50 s on 32 vCPUs (Intel Xeon).", "r²SCAN+rVV10 single point with independent-particle optics (72 atoms, 24 k-points, 12-point k-mesh for the optics, 305 bands, k·p interpolation between the k-points): 38 s on 16 vCPUs (Intel Xeon).", "r²SCAN+rVV10 single point with independent-particle optics (72 atoms, 24 k-points, 1 k-point for the optics, 87 empty bands): 41 s on 16 vCPUs (Intel Xeon).", "Together these used 48 vCPU-minutes."]}}